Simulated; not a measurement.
{"formula": "BaLuCuSe2S", "space_group": "Cmcm", "property": "band gap", "method": {"name": "HSE06, without phonons or spin–orbit coupling, but for the values that name the coupling", "program": "dft", "known_error": "In our tests on 80 compounds of Cu or Ag, HSE06 missed the measured gap by 0.35 eV on average, and was usually too narrow."}, "notes": ["Coordinates of k are in the reciprocal axes of the conventional cell."], "structure": {"cell": {"a": 4.065, "b": 13.865, "c": 10.22}, "sites": [["Ba", "4c", 0, 0.2634, 0.25], ["Lu", "4a", 0, 0, 0], ["Cu", "4c", 0, 0.5293, 0.25], ["Se", "8f", 0, 0.3656, 0.5572], ["S", "4c", 0, 0.9398, 0.25]], "relaxed_in": "r²SCAN", "starting_structure": "a calculated one from the Open Quantum Materials Database"}, "values": {"band_gap_eV": 1.82, "gap_type": "indirect", "valence_top_at": "Γ", "conduction_bottom_at": "zone-boundary point k = (0, 1, 0)", "least_direct_gap_eV": 2.18, "least_direct_gap_at": "zone-boundary point k = (0, 1, 0)", "band_gap_with_spin_orbit_eV": 1.79}, "ground_state": {"method": "r²SCAN", "program": "dft", "energy_above_hull_meV_per_atom": 0, "band_gap_eV": 1.21, "magnetic_order": "none"}, "notes_on_the_results": {"notes": ["The gap with spin–orbit coupling is HSE06's, less the 0.03 eV that the coupling takes from the gap in r²SCAN on this structure."]}, "run_times": {"this_property": ["HSE06 single point with band energies (12 atoms, 81 k-points, bands at 4 k-points): 54 s on 16 vCPUs (Intel Xeon).", "r²SCAN+SOC single point with band energies (12 atoms, 48 k-points, with a search for the band edges over many further k-points): 22 s on 16 vCPUs (Intel Xeon).", "Together these used 20 vCPU-minutes.", "Of these, the runs added for a study of the band edges with spin–orbit coupling (methods run: r²SCAN+SOC) used 5.9 vCPU-minutes.", "A calculation may also rest on runs that weren't added for it."]}}